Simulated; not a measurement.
{"conductor": "NiSi (MnP type)", "space_group": "Pnma", "boundary": "(121) twin boundary", "disorientation_deg": 48, "series": ["The resistance of grain boundaries in NiSi (MnP type): twins by 180° about the boundary's normal", "The resistance of the (121) twin boundary in MnP type conductors"], "method": "Landauer transmission at zero bias between two semi-infinite perfect crystals, from plane-wave PAW DFT in our DFT code, in r²SCAN, PBEsol and LAK (the meta-GGA of Lebeda, Aschebrock and Kümmel), all on one structure. The junction's potential comes from a slab of 252 atoms, with about 15 Å or more of each crystal, k-points that span 57 Å or more, Fermi–Dirac occupations at 300 K and no search for lower electronic states. Each crystal's potential comes from a bulk run of its own. The plane waves fade out smoothly around 480 eV in r²SCAN, 360 eV in PBEsol and 570 eV in LAK. The conductance per area, G, is averaged over the electrons' energies at 300 K, with the atoms at rest, and is summed over 386 inequivalent k-points in r²SCAN, which the program refined. With G₁ and G₂ the perfect crystals' ballistic conductances, the specific resistance is 1/G − (1/G₁ + 1/G₂)/2, a formula that takes the arriving electrons' directions to be randomised. 1 fΩ m² is 10⁻¹⁵ Ω m². In r²SCAN, PBEsol and LAK we left out the program's second self-consistent run, at 300 K and on refined k-points.", "structure_found_by": "The clean boundary is flat, ordered and at 0 K. 4,065 trials on interatomic potentials, ranked by the learned potential PET-MAD, proposed its forms, at the crystal's own composition. r²SCAN relaxed the best in a periodic bicrystal, whose boundaries are about 12 Å apart, and this is the lowest that ended soundly, or the simplest that ties with it. It was then set between two perfect crystals at r²SCAN's lattice, which were held at the offset of that bicrystal's grains, and r²SCAN relaxed the 18 Å between them again, in a slab with about 7 Å or more of each.", "tests": "On 15 ordered grain boundaries in 11 conductors, 25 Å of each crystal in the slab changed the resistance by at most 0.5%. Relaxing a region about 10 Å thicker around each of those boundaries changed its resistance by at most 2%. As a second code, SIESTA with TBtrans repeated 200 of our smaller ordered boundaries in PBEsol, on the same structures and by the same formula. Of those, 95 had a guest, and 183 were drawn at random. It gave no result on 2 more. Our DFT code's whole resistance differed from SIESTA's by a median 1.3%, and by at most 20%.", "lab_check": "We found no usable measurement of the resistance of a boundary or fault in such a compound. On elemental metals' clean boundaries this method missed its lab check, as in earlier studies, since real polycrystals resisted up to several times as much.", "results": {"r²SCAN": {"specific_resistance_fOhm_m2": 1.66, "conductance_per_fOhm_m2": 0.2986, "perfect_crystal's_ballistic_conductance_per_fOhm_m2": 0.593, "percent_of_channels_reflected": 49.7, "program's_estimate_of_the_k_sum's_error_in_the_conductance_percent": 0.7}, "PBEsol": {"specific_resistance_fOhm_m2": 1.62, "conductance_per_fOhm_m2": 0.3048, "perfect_crystal's_ballistic_conductance_per_fOhm_m2": 0.603, "percent_of_channels_reflected": 49.4, "program's_estimate_of_the_k_sum's_error_in_the_conductance_percent": 0.7}, "LAK": {"specific_resistance_fOhm_m2": 1.69, "conductance_per_fOhm_m2": 0.2953, "perfect_crystal's_ballistic_conductance_per_fOhm_m2": 0.588, "percent_of_channels_reflected": 49.8, "program's_estimate_of_the_k_sum's_error_in_the_conductance_percent": 0.7}}, "range_across_methods_as_percent_of_their_mean": 3.9, "resistivity_that_one_such_boundary_across_a_line_every_10_nm_would_add_uOhm_cm": {"r²SCAN": 16.6, "PBEsol": 16.2, "LAK": 16.9}, "copper_calculated_likewise": {"boundary": "Σ5 (210)[001] symmetric tilt boundary", "specific_resistance_fOhm_m2": {"r²SCAN": 0.142, "PBEsol": 0.14, "LAK": 0.146}, "this_boundary's_over_that": {"r²SCAN": 12, "PBEsol": 12, "LAK": 12}}, "the_boundary": {"about": "In r²SCAN, for the clean boundary in the periodic bicrystal. A bond joins unlike atoms within 2.94 Å. An atom is disturbed if its neighbours lie, as a root mean square, over a tenth of the shortest bond from their places in either grain.", "lattice_constants_A": [5.111, 3.345, 5.569], "energy_J_m2": 1.051, "excess_volume_A3_per_A2": 0.01, "repeat's_area_A2": 62.3, "the_boundary's_plane_is": "no mirror or glide plane", "disturbed_atoms_per_nm2": 49.8, "net_bonds_missing_per_nm2": 4.8, "shortest_distances_A": {"bicrystal": {"Ni–Ni": 2.41, "Ni–Si": 2.21, "Si–Si": 2.36}, "bulk": {"Ni–Ni": 2.64, "Ni–Si": 2.26, "Si–Si": 2.65}}}, "its_electrons": {"method": "r²SCAN", "percent_reflected_at_0.15_eV_below_the_Fermi_level_at_it_and_0.15_eV_above": [50, 50, 50], "least_and_most_Bader_charge_e": {"between_the_crystals": {"Si": [0.35, 0.61], "Ni": [-0.77, -0.36]}, "in_the_lower_crystal": {"Ni": -0.53, "Si": 0.52}}}, "structure": {"repeat_in_the_plane_A": [[7.5588, 0.0, 0.0], [0.647, 8.2404, 0.0]], "lower_crystal": {"fills_the_heights_below_A": 2.996, "vectors_A": [[7.5588, 0.0, 0.0], [0.647, 8.2404, 0.0], [3.4559, -3.4414, 1.5284]], "atoms_A": [["Ni", -0.982, 4.417, 4.334], ["Ni", 2.745, 5.148, 5.839], ["Ni", 3.971, 3.007, 6.79], ["Ni", 0.245, 2.275, 5.285], ["Si", 2.094, 5.912, 3.67], ["Si", 0.535, 4.38, 6.18], ["Si", 0.895, 1.512, 7.453], ["Si", 2.455, 3.044, 4.943]]}, "atoms_between_A": [["Si", 0.532, 3.021, 3.12], ["Si", 6.556, 6.485, 3.41], ["Si", 2.09, 5.92, 3.654], ["Ni", 3.972, 1.646, 3.735], ["Ni", 4.347, 5.713, 3.748], ["Ni", 6.2, 0.348, 4.315], ["Ni", 6.571, 4.414, 4.331], ["Si", 0.897, 0.147, 4.404], ["Si", 4.644, 7.819, 4.639], ["Si", 2.455, 3.019, 4.941], ["Si", 5.543, 2.464, 5.215], ["Ni", 0.511, 6.449, 5.259], ["Ni", 0.24, 2.26, 5.281], ["Ni", 2.738, 5.139, 5.789], ["Ni", 2.473, 0.955, 5.88], ["Si", 4.989, 4.949, 5.918], ["Si", 0.526, 4.373, 6.149], ["Si", 6.554, 7.837, 6.48], ["Ni", 3.963, 2.997, 6.8], ["Si", 2.096, 7.225, 6.759], ["Ni", 4.345, 7.073, 6.781], ["Ni", 6.187, 1.684, 7.387], ["Ni", 6.581, 5.766, 7.383], ["Si", 0.865, 1.445, 7.441], ["Si", 3.991, 0.916, 7.773], ["Si", 2.392, 4.408, 7.928], ["Si", 5.567, 3.823, 8.215], ["Ni", 7.799, 3.588, 8.297], ["Ni", 8.07, 7.748, 8.345], ["Ni", 2.428, 2.305, 8.864], ["Si", 4.96, 6.38, 8.921], ["Ni", 2.694, 6.481, 8.966], ["Si", 0.536, 5.64, 9.285], ["Si", 5.9, 0.922, 9.585], ["Ni", 3.914, 4.377, 9.636], ["Si", 1.455, 0.331, 9.812], ["Ni", 3.715, 0.261, 9.986], ["Ni", 6.123, 3.046, 10.37], ["Ni", 6.581, 7.011, 10.409], ["Si", 0.786, 2.67, 10.427], ["Si", 3.487, 2.605, 10.889], ["Si", 5.419, 5.162, 11.141], ["Si", 2.506, 5.399, 11.188], ["Ni", 7.398, 0.708, 11.347], ["Ni", 7.735, 4.736, 11.4], ["Ni", 2.703, 7.601, 11.827], ["Si", 4.996, 7.539, 11.993], ["Ni", 5.058, 1.459, 12.001], ["Si", 8.06, 6.889, 12.305], ["Si", 1.584, 2.968, 12.624], ["Si", 6.061, 3.494, 12.785], ["Ni", 4.088, 5.766, 12.997], ["Ni", 3.778, 3.38, 13.143], ["Ni", 1.632, 5.114, 13.458], ["Ni", 1.246, 0.916, 13.64], ["Si", 6.58, 1.088, 13.645], ["Si", 3.538, 1.261, 13.819], ["Si", 5.822, 6.605, 14.223], ["Si", 2.67, 7.129, 14.272], ["Ni", 7.644, 3.089, 14.413], ["Ni", 7.953, 7.27, 14.571], ["Ni", 5.456, 4.41, 14.929], ["Si", 3.181, 4.601, 15.056], ["Ni", 5.095, 0.341, 15.271], ["Si", 7.674, 5.151, 15.333], ["Si", 1.595, 1.738, 15.693], ["Ni", 3.814, 2.508, 15.895], ["Ni", 4.202, 6.583, 15.922], ["Si", 6.096, 2.33, 15.947], ["Ni", 1.611, 3.8, 16.574], ["Ni", 2.02, 7.85, 16.56], ["Si", 7.364, 8.091, 16.747], ["Si", 3.521, 0.432, 16.913], ["Si", 5.723, 5.184, 17.13], ["Si", 2.66, 5.733, 17.403], ["Ni", 7.959, 5.934, 17.509], ["Ni", 0.14, 1.792, 17.554], ["Ni", 5.454, 3.096, 18.088], ["Ni", 5.722, 7.258, 18.095], ["Si", 3.21, 3.254, 18.137], ["Si", 7.658, 3.861, 18.422], ["Si", 1.649, 0.385, 18.722], ["Si", 6.094, 0.974, 18.993], ["Ni", 4.229, 5.219, 19.009], ["Ni", 3.846, 1.157, 19.08], ["Ni", 2.006, 6.52, 19.595], ["Ni", 1.628, 2.461, 19.632], ["Si", 7.307, 6.722, 19.68], ["Si", 4.214, 7.281, 19.944], ["Si", 5.746, 3.838, 20.245], ["Si", 2.656, 4.404, 20.485], ["Ni", 0.13, 0.43, 20.563], ["Ni", 0.4, 4.608, 20.569], ["Ni", 5.457, 1.732, 21.147], ["Ni", 5.732, 5.906, 21.158], ["Si", 3.203, 1.936, 21.232]], "upper_crystal": {"fills_the_heights_above_A": 21.346, "vectors_A": [[-7.5588, 0.0, 0.0], [-0.647, -8.2404, 0.0], [-3.4559, 3.4414, 1.5284]], "atoms_A": [["Ni", 9.187, 3.824, 16.57], ["Ni", 5.461, 3.092, 18.075], ["Ni", 4.234, 5.233, 19.026], ["Ni", 7.961, 5.965, 17.521], ["Si", 6.112, 2.329, 15.906], ["Si", 7.671, 3.861, 18.416], ["Si", 7.31, 6.728, 19.69], ["Si", 5.751, 5.196, 17.18]]}}, "run_times": ["r²SCAN relaxation between two leads, in our DFT code (171 atoms): 291 s on 32 vCPUs (AMD EPYC).", "r²SCAN transmission in our DFT code, in which at least one calculation stopped for want of memory: 587 s on 32 vCPUs (Intel Xeon).", "r²SCAN transmission in our DFT code (252 atoms): 219 s on one H100.", "PBEsol transmission in our DFT code (252 atoms): 4,854 s on 32 vCPUs (Intel Xeon).", "LAK transmission in our DFT code, in which at least one calculation stopped for want of memory: 186 s on 32 vCPUs (AMD EPYC).", "LAK transmission in our DFT code (252 atoms): 316 s on one H100."]}